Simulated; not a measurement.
{"formula": "ZnSb2O6", "space_group": "P4_2/mnm", "property": "relaxed structure and ground state", "method": {"name": "PBE+D3", "program": "dft", "in_general": "The crystal is relaxed with density functional theory in a plane-wave PAW code, using PBE+D3, with spin. That is PBE, a GGA functional, with the D3(BJ) correction for dispersion forces. DFT starts from a learned potential's guess (PET-MAD or PET-OMat) where that lies near the starting structure, and from the starting structure too where the guess goes far. A few collinear magnetic orders are tried wherever a moment survives, and the relaxation keeps the starting symmetry unless such an order lowers it. All this is at 0 K, for perfectly ordered crystals, without zero-point energy, spin–orbit coupling or a Hubbard U."}, "values": {"volume_Å3_per_atom": 11.59, "density_g_per_cm3": 6.45, "formation_energy_eV_per_atom": -1.439, "band_gap_eV": 0.75, "least_direct_gap_eV": 0.75, "magnetic_order": "none"}, "structure": {"cell": {"a": 4.713, "c": 9.387}, "sites": [["Zn", "2a", 0, 0, 0], ["Sb", "4e", 0, 0, 0.3323], ["O", "4f", 0.3103, 0.3103, 0], ["O", "8j", 0.3016, 0.3016, 0.3276]], "relaxed_in": "PBE+D3", "starting_structure": "a measured one from the Crystallography Open Database", "before_relaxation": {"space_group": "P4_2/mnm", "cell": {"a": 4.664, "c": 9.263}, "sites": [["Zn", "2a", 0, 0, 0], ["Sb", "4e", 0, 0, 0.3322], ["O", "4f", 0.315, 0.315, 0], ["O", "8j", 0.304, 0.304, 0.325]]}}, "measured": ["Measured at an unlisted temperature: a = 4.664 Å and c = 9.263 Å (Ercit et al., The Canadian Mineralogist, 2002; COD 9004697). The relaxed volume is 3.5% larger. In the measured cell, the relaxed fractional coordinates put every atom within 0.04 Å of its measured place."], "notes_on_the_results": {"notes": ["Relaxed ZnSb₂O₆: space group P4_2/mnm, 18 atoms in the primitive cell, 11.59 Å³ per atom, 6.45 g/cm³", "Neighbours: Zn has 6 O (2 at 2.07 and 4 at 2.09 Å) [ZnO₆ octahedron, angles 79 to 101°]. Sb has 6 O (2 at 2.00, 2 at 2.01 and 2 at 2.02 Å) [SbO₆ octahedron, angles 78 to 100°]. O1 has 2 Sb at 2.02 Å and 1 Zn at 2.07 Å. O2 has 2 Sb at 2.00 and 2.01 Å and 1 Zn at 2.09 Å. The shortest Zn–Sb distance is 3.12 Å and Sb–Sb 3.15 Å.", "Formation energy: −1.439 eV per atom, from hcp Zn (space group P6_3/mmc), rhombohedral Sb (space group R-3m) and O₂ molecules.", "Magnetism: no moments survive from a start with parallel spins.", "Band gap (PBE+D3): 0.75 eV, direct, at Γ."]}, "run_times": {"this_calculation": ["PBE+D3 single point, 3 runs (18 atoms): from 7 s (75 k-points, spin-polarised) to 17 s (256 k-points) on 4 vCPUs, summing to 35 s.", "PBE+D3 relaxation (18 atoms, 100 k-points, 6 steps): 15 s on 4 vCPUs (Intel Xeon).", "PBE+D3 single point with band energies, 2 runs (18 atoms, 100 k-points): 14 s (bands at 22 k-points) and 16 s (bands at 65 k-points) on 4 vCPUs.", "s-dftd3, D3 dispersion energies at several volumes (18 atoms): 2 s on 4 vCPUs (Intel Xeon).", "Together these used 5.5 vCPU-minutes."]}}